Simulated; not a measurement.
{"material": "amorphous SiO₂/largely crystalline HfO₂ with an oxide layer of 75% Tb and 25% Mg", "family": "dipole layers between amorphous silica and largely crystalline hafnia", "design": {"dopant": "Tb", "codopant": "Mg", "share": 25}, "added_cations_1e14_per_cm2": {"Mg": 1.81, "Tb": 5.44}, "method": "Learned potentials made this structure. NEP89 quenched the two films, and PET-MAD relaxed them, and then, with every mass set to 25 u, melted the middle of the stack at 5000 K, held it at 3200 K for 4.5 ps, cooled it to 1400 K in 9 ps and then to 100 K, and relaxed it. r²SCAN in our DFT code at 500 eV (PAW, Γ point, dipole correction) then relaxed it for up to 12 steps, towards 0.12 eV/Å. Atoms tagged 0 stayed where the potentials put them, and those tagged 2 moved as one body. The undoped stacks' and crystalline oxides' values were calculated beforehand in our DFT code, with the same PAW files. A threshold shift is the vacuum step of a blank, which is the same stack with a layer of HfO₂, less this stack's. The learned potential is poor for open 4f shells, so it melted Y in place of Tb, and only the DFT relaxation tells the two apart. There Tb is trivalent, with its 4f electrons held in the core, so their levels are left out of the gap.", "check_against_measurements": "This method missed its check: for six elements, differences between mean shifts were 0.32 V off, where 0.25 was allowed and predicting no change gives 0.44. That supports a large change's direction, and not its size. The other quantities are unchecked. No measured shift was compared for Tb.", "limits": "There is no silicon channel, gate metal or fixed charge, and the layer was put at the interface by hand. The potentials have no explicit long-range electrostatics. PET-MAD's energies favour large dipoles more than r²SCAN's do, so it probably exaggerates differences between layers. The slab's free faces can set its gap. The melt's height is fixed by an assumed volume for each oxide, which the added thickness mostly repeats.", "note": "This is one small glass. Its step scatters from glass to glass by 0.6 to 1.2 V, depending on the layer, so only the mean of many is a prediction. A state's shares are as our DFT code divides it among the atoms, and another division would give other shares.", "caution": "Some of these results are doubtful; see the notes after them.", "zero_of_the_shifts": "The blank only adds HfO₂ to HfO₂, which should shift nothing, yet its vacuum step lies 0.26 ± 0.05 V from that of the stack with no layer, for an unknown cause. So the zero of these shifts is unsure by about that much, and those from the blank were mostly more negative than the measured ones.", "threshold_shift_of_all_cells_V": {"mean": -0.389, "standard_error": 0.071, "cells": 128, "mean_from_the_stack_with_no_layer": -0.124}, "r2SCAN": {"vacuum_step_hafnia_less_silica_eV": -1.494, "slab_gap_eV": 4.337, "highest_filled_state_shares": {"O": 0.93, "Si": 0.02, "Hf": 0.0, "Tb": 0.03, "Mg": 0.01}, "lowest_empty_state_shares": {"O": 0.44, "Si": 0.01, "Hf": 0.52, "Tb": 0.03, "Mg": 0.0}, "threshold_shift_V": -0.892, "largest_force_left_eV_per_angstrom": 0.089, "dopants": {"Mg": {"effective_coordination_number": 4.73, "oxygen_bond_angstrom": 2.077, "share_of_its_oxygens_on_Si": 0.7, "share_of_its_oxygens_on_Hf": 0.5}, "Tb": {"effective_coordination_number": 5.07, "oxygen_bond_angstrom": 2.254, "share_of_its_oxygens_on_Si": 0.52, "share_of_its_oxygens_on_Hf": 0.56}}, "Si_O_Si_bridges": 40, "oxygens_on_one_Si": 16, "O_O_bonds": 0}, "structure_from_the_learned_potentials": {"cell_angstrom": [10.5, 10.5, 29.0], "elements": "O Si Si Si O O O Si O O O Si Si O Si O Si Si Si O Si O O Si O O O Si Si O O O O O Si O O Si O O Si O O O O Si O O Si O O O O Si O Si O O O Si Si O O Si O O O O O O O O Hf O O Hf O O O O Hf O O Hf Hf O Hf O O O Hf O Hf O O O O O Hf O Hf O O O Hf O O Hf O O Hf Hf O O Hf O O O O Hf Hf O O O O Hf O Hf O O Hf O O O Hf O O O Hf O Hf O O Hf Tb Tb O Tb O O O O Mg Tb Tb O O O Tb O O Mg O", "tags": "1110001111100100011011100101100111000101100000110010101100000111001000012121221112122112221111122121211122121111212222112211112222121122222211211111111111111111111", "positions_angstrom": [[2.906, 1.369, 12.938], [4.337, 3.966, 11.576], [6.37, 7.419, 9.207], [1.159, 3.825, 6.047], [6.919, 7.622, 6.063], [6.469, 1.469, 6.284], [10.166, 4.198, 10.048], [9.102, 3.617, 11.14], [8.095, 1.462, 14.14], [7.603, 0.072, 11.156], [3.203, 8.424, 10.924], [8.874, 3.632, 6.373], [10.361, 4.846, 8.548], [5.471, 1.315, 16.227], [3.841, 4.795, 5.851], [1.033, 4.197, 7.634], [7.846, 0.888, 6.962], [8.249, 1.015, 10.052], [4.205, 9.411, 10.136], [4.77, 3.497, 5.452], [6.918, 5.726, 11.664], [9.857, 0.911, 10.051], [0.808, 7.778, 11.956], [8.081, 8.376, 6.947], [1.217, 0.791, 8.284], [8.179, 4.765, 11.808], [1.856, 8.238, 7.465], [1.873, 8.946, 11.738], [0.515, 10.469, 9.488], [8.982, 2.022, 6.666], [10.392, 9.069, 8.916], [3.143, 6.87, 14.752], [3.048, 4.268, 12.451], [7.141, 6.962, 12.702], [2.26, 1.358, 7.181], [3.602, 4.779, 7.45], [3.718, 9.927, 8.674], [9.221, 2.636, 14.022], [2.317, 4.683, 5.259], [8.056, 2.592, 10.462], [4.357, 1.12, 12.296], [7.567, 8.204, 8.506], [1.594, 2.268, 6.032], [10.159, 4.002, 5.421], [4.715, 6.122, 5.529], [6.066, 3.047, 6.335], [7.277, 6.476, 15.335], [5.543, 8.518, 10.024], [0.318, 7.854, 7.94], [0.245, 6.421, 8.714], [1.432, 10.205, 10.79], [8.157, 9.908, 6.406], [4.458, 0.284, 10.925], [4.162, 3.597, 8.392], [9.833, 2.99, 12.505], [8.06, 7.098, 14.032], [7.372, 3.883, 5.811], [3.384, 2.216, 7.994], [7.768, 0.681, 8.547], [3.17, 9.232, 7.298], [5.41, 7.195, 6.539], [4.136, 4.001, 9.96], [6.896, 6.266, 10.18], [5.162, 10.456, 17.098], [5.585, 6.609, 8.054], [2.811, 0.039, 6.405], [5.06, 2.555, 11.986], [9.612, 7.793, 6.819], [8.996, 4.578, 7.695], [4.389, 8.449, 6.607], [5.712, 3.369, 7.907], [9.295, 9.732, 16.569], [4.323, 0.01, 23.313], [9.555, 6.532, 14.095], [5.796, 0.011, 21.928], [2.721, 10.415, 19.448], [3.031, 8.768, 23.685], [8.316, 7.009, 21.733], [7.033, 7.011, 18.001], [1.533, 8.656, 15.98], [0.211, 8.814, 17.512], [8.319, 3.51, 21.735], [6.973, 8.812, 20.147], [4.324, 3.511, 23.315], [6.908, 5.263, 22.219], [1.836, 6.815, 17.922], [0.661, 5.039, 18.312], [5.791, 7.012, 21.926], [0.224, 1.76, 23.736], [0.224, 8.762, 23.738], [5.901, 5.189, 18.05], [6.642, 9.871, 17.592], [8.41, 3.361, 19.461], [7.253, 1.74, 20.107], [1.929, 5.181, 20.058], [3.07, 0.012, 21.727], [5.471, 8.759, 23.741], [9.523, 7.186, 16.846], [9.576, 3.51, 23.316], [3.773, 8.524, 18.539], [1.657, 5.265, 22.214], [2.345, 1.808, 20.078], [2.334, 3.466, 17.899], [10.338, 3.264, 19.038], [1.661, 1.763, 22.212], [0.54, 7.014, 21.923], [4.697, 6.306, 16.799], [6.911, 1.761, 22.221], [1.193, 0.053, 18.154], [7.916, 8.689, 14.451], [3.309, 7.761, 16.583], [8.194, 7.078, 19.648], [5.796, 3.512, 21.928], [0.149, 4.391, 16.552], [1.66, 8.763, 22.211], [0.545, 0.012, 21.922], [0.222, 5.262, 23.738], [5.469, 5.262, 23.741], [8.615, 1.573, 17.998], [3.332, 3.629, 19.669], [9.573, 7.011, 23.315], [8.322, 0.005, 21.735], [5.672, 3.979, 16.172], [3.306, 3.988, 15.197], [7.142, 5.203, 20.017], [7.872, 10.436, 19.329], [3.068, 3.513, 21.731], [9.578, 0.009, 23.314], [8.282, 5.263, 23.689], [8.284, 1.763, 23.69], [7.867, 8.271, 16.565], [3.028, 5.267, 23.685], [4.918, 3.304, 18.498], [7.73, 4.154, 17.737], [6.909, 8.761, 22.218], [3.064, 7.02, 21.729], [0.543, 3.513, 21.923], [3.032, 1.764, 23.684], [4.32, 7.013, 23.314], [5.472, 1.761, 23.741], [3.011, 7.039, 19.634], [1.798, 8.706, 20.139], [8.282, 8.76, 23.691], [3.936, 2.778, 16.644], [0.502, 2.027, 17.135], [7.352, 2.494, 16.286], [0.031, 2.179, 14.861], [1.932, 2.961, 13.893], [5.485, 5.081, 12.124], [5.099, 0.258, 13.461], [8.451, 3.821, 14.809], [4.223, 0.579, 18.265], [3.228, 10.498, 14.546], [7.172, 10.327, 13.157], [1.13, 7.506, 14.052], [9.254, 8.887, 19.084], [2.245, 9.318, 13.289], [4.406, 5.574, 19.474], [4.79, 5.441, 14.714], [2.556, 1.534, 15.779], [9.712, 5.889, 19.314], [9.1, 5.37, 15.849], [4.4, 9.446, 16.048]]}, "structure_after_r2SCAN": {"cell_angstrom": [10.5, 10.5, 29.0], "elements": "O Si Si Si O O O Si O O O Si Si O Si O Si Si Si O Si O O Si O O O Si Si O O O O O Si O O Si O O Si O O O O Si O O Si O O O O Si O Si O O O Si Si O O Si O O O O O O O O Hf O O Hf O O O O Hf O O Hf Hf O Hf O O O Hf O Hf O O O O O Hf O Hf O O O Hf O O Hf O O Hf Hf O O Hf O O O O Hf Hf O O O O Hf O Hf O O Hf O O O Hf O O O Hf O Hf O O Hf Tb Tb O Tb O O O O Mg Tb Tb O O O Tb O O Mg O", "tags": "1110001111100100011011100101100111000101100000110010101100000111001000012121221112122112221111122121211122121111212222112211112222121122222211211111111111111111111", "positions_angstrom": [[2.892, 1.394, 12.85], [4.378, 3.986, 11.561], [6.383, 7.408, 9.201], [1.159, 3.825, 6.047], [6.919, 7.622, 6.063], [6.469, 1.469, 6.284], [10.197, 4.182, 10.034], [9.134, 3.601, 11.119], [8.119, 1.421, 14.049], [7.59, 0.08, 11.13], [3.24, 8.437, 10.928], [8.874, 3.632, 6.373], [10.361, 4.846, 8.548], [5.551, 1.279, 16.104], [3.841, 4.795, 5.851], [1.033, 4.197, 7.634], [7.846, 0.888, 6.962], [8.254, 1.021, 10.042], [4.233, 9.414, 10.124], [4.77, 3.497, 5.452], [6.986, 5.723, 11.622], [9.859, 0.907, 10.054], [0.849, 7.736, 11.899], [8.081, 8.376, 6.947], [1.217, 0.791, 8.284], [8.241, 4.765, 11.796], [1.856, 8.238, 7.465], [1.882, 8.932, 11.7], [0.513, 10.468, 9.48], [8.982, 2.022, 6.666], [10.392, 9.069, 8.916], [3.191, 6.847, 14.664], [3.148, 4.344, 12.501], [7.185, 6.974, 12.644], [2.26, 1.358, 7.181], [3.602, 4.779, 7.45], [3.718, 9.927, 8.674], [9.27, 2.57, 13.956], [2.317, 4.683, 5.259], [8.066, 2.601, 10.441], [4.355, 1.136, 12.25], [7.567, 8.204, 8.506], [1.594, 2.268, 6.032], [10.159, 4.002, 5.421], [4.715, 6.122, 5.529], [6.066, 3.047, 6.335], [7.356, 6.443, 15.263], [5.559, 8.499, 10.029], [0.318, 7.854, 7.94], [0.245, 6.421, 8.714], [1.446, 10.189, 10.758], [8.157, 9.908, 6.406], [4.497, 0.302, 10.881], [4.162, 3.597, 8.392], [9.883, 2.951, 12.454], [8.13, 7.063, 13.962], [7.372, 3.883, 5.811], [3.384, 2.216, 7.994], [7.768, 0.681, 8.547], [3.17, 9.232, 7.298], [5.41, 7.195, 6.539], [4.119, 4.011, 9.956], [6.947, 6.241, 10.133], [5.263, 10.423, 16.98], [5.585, 6.609, 8.054], [2.811, 0.039, 6.405], [5.077, 2.567, 11.963], [9.612, 7.793, 6.819], [8.996, 4.578, 7.695], [4.389, 8.449, 6.607], [5.712, 3.369, 7.907], [9.393, 9.727, 16.547], [4.462, -0.028, 23.209], [9.61, 6.47, 13.99], [5.934, -0.027, 21.824], [2.837, 10.378, 19.353], [3.169, 8.729, 23.581], [8.454, 6.971, 21.629], [7.157, 6.972, 17.901], [1.653, 8.686, 15.915], [0.323, 8.79, 17.444], [8.458, 3.472, 21.63], [7.091, 8.786, 20.039], [4.462, 3.472, 23.211], [7.046, 5.225, 22.115], [1.965, 6.781, 17.81], [0.792, 5.016, 18.187], [5.929, 6.973, 21.821], [0.363, 1.722, 23.632], [0.362, 8.723, 23.634], [6.002, 5.169, 17.914], [6.747, 9.868, 17.486], [8.516, 3.33, 19.358], [7.367, 1.695, 20.008], [2.049, 5.156, 19.951], [3.209, -0.027, 21.623], [5.61, 8.721, 23.637], [9.651, 7.176, 16.709], [9.714, 3.472, 23.212], [3.886, 8.498, 18.438], [1.796, 5.227, 22.11], [2.46, 1.77, 19.977], [2.436, 3.424, 17.821], [10.443, 3.269, 18.933], [1.799, 1.724, 22.108], [0.678, 6.976, 21.819], [4.807, 6.291, 16.674], [7.049, 1.722, 22.117], [1.293, 0.024, 18.092], [8.034, 8.654, 14.398], [3.414, 7.737, 16.482], [8.311, 7.037, 19.555], [5.934, 3.473, 21.824], [0.29, 4.386, 16.411], [1.798, 8.725, 22.107], [0.683, -0.026, 21.818], [0.361, 5.224, 23.634], [5.607, 5.224, 23.637], [8.751, 1.567, 17.927], [3.447, 3.597, 19.569], [9.712, 6.973, 23.211], [8.46, -0.034, 21.631], [5.754, 3.943, 16.075], [3.352, 3.974, 15.184], [7.282, 5.164, 19.921], [8.007, 10.401, 19.228], [3.207, 3.475, 21.627], [9.717, -0.03, 23.21], [8.42, 5.225, 23.585], [8.423, 1.725, 23.586], [7.979, 8.242, 16.488], [3.167, 5.229, 23.58], [5.033, 3.26, 18.407], [7.839, 4.133, 17.631], [7.048, 8.723, 22.114], [3.202, 6.982, 21.625], [0.682, 3.475, 21.819], [3.17, 1.726, 23.58], [4.459, 6.974, 23.21], [5.611, 1.722, 23.637], [3.134, 7.006, 19.528], [1.922, 8.661, 20.037], [8.42, 8.722, 23.587], [4.029, 2.737, 16.567], [0.572, 1.977, 17.08], [7.443, 2.446, 16.208], [0.054, 2.085, 14.813], [1.952, 2.978, 13.886], [5.559, 5.072, 12.078], [5.076, 0.266, 13.418], [8.531, 3.775, 14.737], [4.308, 0.553, 18.132], [3.223, 10.479, 14.487], [7.15, 10.265, 13.122], [1.163, 7.484, 14.018], [9.374, 8.833, 19.017], [2.224, 9.324, 13.248], [4.526, 5.544, 19.348], [4.822, 5.392, 14.578], [2.616, 1.52, 15.7], [9.853, 5.904, 19.165], [9.189, 5.329, 15.758], [4.515, 9.406, 15.938]]}, "notes_on_the_results": {"known_limit": "Where our DFT code holds a lanthanide's 4f shell in the core, it uses pslibrary's PAW files with an added f projector. That projector was set by agreement with VASP, so a repeat in VASP isn't wholly independent. "}, "run_times": ["melt and quench of 2 cells with the learned potential PET-MAD, 64 runs (163 atoms): 2,876 to 5,284 s each on 4 vCPUs (AMD EPYC, Intel Xeon).", "r²SCAN relaxation in our DFT code, 128 runs (163 atoms): 132 to 1,214 s each on 16 vCPUs (AMD EPYC, Intel Xeon).", "HSE06 single point in our DFT code, 4 runs (163 atoms): 536 to 1,090 s each on 16 vCPUs (AMD EPYC, Intel Xeon)."]}